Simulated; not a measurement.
{"formula": "NaTlB2Cl8", "space_group": "R-3", "property": "band gap", "method": {"name": "HSE06, without phonons or spin–orbit coupling, but for the values that name the coupling", "program": "dft", "known_error": "In our tests on ten halides of Tl or Pb, HSE06 without spin–orbit coupling missed the measured gap by 0.3 eV on average, either way."}, "notes": ["HSE06's band edges were sought on its k-mesh, at points where the ground state's bands lie at or near their edges, and where its own levels pointed to a narrower gap. So a place that symmetry doesn't fix is usually taken from those bands, and is only rough.", "The change that spin–orbit coupling makes to the gap is from HSE06 made self-consistent with it.", "In our tests on five halides of Tl or Pb, HSE06's gap with the coupling was 0.4 to 1.0 eV narrower than the measured one.", "Coordinates of k are in the reciprocal axes of the conventional cell."], "structure": {"cell": {"a": 6.024, "c": 26.328}, "sites": [["Na", "3a", 0, 0, 0], ["Tl", "3b", 0, 0, 0.5], ["B", "6c", 0, 0, 0.2462], ["Cl", "6c", 0, 0, 0.176], ["Cl", "18f", 0.0266, 0.3045, 0.2696]], "relaxed_in": "r²SCAN+rVV10", "starting_structure": "a calculated one from the Alexandria database"}, "values": {"band_gap_eV": 6.57, "gap_type": "indirect", "valence_top_at": "near k = (0.19, 0.23, 0.61)", "conduction_bottom_at": "zone-boundary point k = (0, 0, 1.5)", "least_direct_gap_eV": 6.66, "least_direct_gap_at": "zone-boundary point k = (0, 0.5, 1)", "band_gap_with_spin_orbit_eV": 5.93, "least_direct_gap_with_spin_orbit_eV": 6.06}, "ground_state": {"method": "r²SCAN+rVV10", "program": "dft", "energy_above_hull_meV_per_atom": 0, "band_gap_eV": 5.84, "band_gap_with_spin_orbit_eV": 5.15, "magnetic_order": "none"}, "run_times": {"this_property": ["HSE06 single point with band energies, 2 runs (12 atoms): 10 s (16 k-points, bands at 2 k-points) and 19 s (25 k-points, bands at 7 k-points) on 16 vCPUs (Intel Xeon).", "HSE06+SOC single point with band energies (12 atoms, 16 k-points, bands at 2 k-points): 87 s on 16 vCPUs (Intel Xeon).", "Together these used 31 vCPU-minutes."]}}